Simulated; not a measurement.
{"formula": "LaCuF6", "space_group": "R-3", "property": "band gap and magnetic moments under pressure", "method": {"name": "r²SCAN, from cells of slightly less and more volume with the shape and atoms relaxed, at 0 K", "program": "dft", "known_error": "In our tests of r²SCAN on nine mostly stiff crystals without moments, the gap's dE/d ln V was on average 1.0 eV from the measured one and its dE/dP 7 meV per GPa, though a soft crystal's error per GPa can be many times that, and those tests say nothing of a magnet's slopes."}, "notes": ["The remaining notes are on the crystal's structure and ground state.", "r²SCAN can choose the wrong magnetic order, or give one to a crystal that really has none."], "caution": "Some of these results are doubtful; see the notes after them.", "values": {"gap_slope_with_pressure_meV_per_GPa": -15.6, "gap_slope_with_log_volume_eV": 0.32, "least_direct_gap_slope_with_log_volume_eV": 0.33, "log_moment_slope_with_log_volume": -0.03, "hydrostatic_bulk_modulus_GPa": 20.7}, "structure": {"cell": {"a": 5.213, "c": 14.712}, "sites": [["La", "3a", 0, 0, 0], ["Cu", "3b", 0, 0, 0.5], ["F", "18f", -0.021, 0.2811, 0.5752]], "relaxed_in": "r²SCAN", "starting_structure": "a calculated one from the Alexandria database"}, "ground_state": {"method": "r²SCAN", "program": "dft", "energy_above_hull_meV_per_atom": 79, "band_gap_eV": 2.25, "magnetic_order": "antiferromagnetic"}, "notes_on_the_results": {"notes": ["With 2% less and more volume (steps of 0.02 in ln V), and the shape and atoms relaxed, in the same magnetic order, the pressure changes by +0.47 and −0.35 GPa, which is a bulk modulus of 20.7 GPa. Each 1% of volume changes a by 0.46% and c by 0.08%.", "The r²SCAN gap changes by −7 meV when squeezed and by +5 meV when stretched, so dE/d ln V is 0.32 eV and dE/dP is −15.6 meV per GPa.", "The gap stays direct, so the least direct gap has nearly the same slope.", "The integral of the spin density's size, which is 0.27 μB per atom, changes by +0.05% when squeezed and by −0.06% when stretched, so d ln m/d ln V is −0.03.", "A slope of under 1 eV in the volume is within the method's error, so even its sign is unsure.", "The remaining notes are on the crystal's structure and ground state.", "Without a U, the gap in r²SCAN of a compound with moments on an open d shell can be several times too narrow."]}, "run_times": {"this_property": ["r²SCAN relaxation in a fixed cell, 7 runs (16 atoms, 196 k-points, spin-polarised): from 10 s (2 steps) to 23 s (4 steps) on 16 vCPUs, summing to 1.8 min.", "r²SCAN single point with band energies, 3 runs (16 atoms, 196 k-points, bands at 28 k-points, spin-polarised): 10 to 12 s each on 16 vCPUs (AMD EPYC), summing to 33 s.", "Together these used 38 vCPU-minutes."]}}